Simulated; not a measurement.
{"formula": "Na2Sc2TeS6", "space_group": "C2/m", "property": "band gap", "method": {"name": "HSE06, without phonons or spin–orbit coupling, but for the values that name the coupling", "program": "dft", "known_error": "In our tests on 150 semiconductors to which it gave 1 to 4 eV, HSE06 missed the measured gap by 0.3 eV on average, and was up to about 1 eV too narrow in ionic ones."}, "notes": ["HSE06's band edges were sought on its k-mesh, at points where the ground state's bands lie at or near their edges, and where its own levels pointed to a narrower gap. So a place that symmetry doesn't fix is usually taken from those bands, and is only rough.", "The change that spin–orbit coupling makes to the gap is from HSE06 made self-consistent with it.", "In our tests on 16 gaps under 4 eV, HSE06 with the coupling was 0.2 eV narrower than measured on average, and it can be 1 eV narrower in an ionic crystal.", "Coordinates of k are in the reciprocal axes of the conventional cell."], "structure": {"cell": {"a": 6.542, "b": 11.354, "c": 7.017, "beta": 107.53}, "sites": [["Na", "4g", 0, 0.1636, 0], ["Sc", "4h", 0, 0.3334, 0.5], ["Te", "2c", 0, 0, 0.5], ["S", "4i", 0.268, 0, 0.2832], ["S", "8j", 0.2373, 0.17, 0.7147]], "relaxed_in": "r²SCAN", "starting_structure": "a calculated one from the Alexandria database"}, "values": {"band_gap_eV": 2.79, "gap_type": "indirect", "valence_top_at": "near k = (0.1, 0.38, 0.1)", "conduction_bottom_at": "zone-boundary point k = (0.5, 0.5, −0.5)", "least_direct_gap_eV": 2.83, "least_direct_gap_at": "near k = (0, 0.48, 0)", "band_gap_with_spin_orbit_eV": 2.65, "gap_type_with_spin_orbit": "indirect, but nearly direct", "least_direct_gap_with_spin_orbit_eV": 2.67}, "ground_state": {"method": "r²SCAN", "program": "dft", "energy_above_hull_meV_per_atom": 34, "band_gap_eV": 2.3, "band_gap_with_spin_orbit_eV": 2.2, "magnetic_order": "none"}, "run_times": {"this_property": ["HSE06 single point with band energies, 2 runs (11 atoms): 8 s (18 k-points, bands at 4 k-points) and 14 s (36 k-points, bands at 9 k-points) on 16 vCPUs.", "HSE06+SOC single point with band energies (11 atoms, 18 k-points, bands at 4 k-points): 1.8 min on 16 vCPUs (Intel Xeon).", "Together these used 34 vCPU-minutes."]}}